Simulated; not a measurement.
{"formula": "YB6", "space_group": "Pm-3m", "property": "the elastic constants, and the bulk, shear and Young's moduli", "method": {"name": "small strains, starting from the crystal as relaxed in LAK", "program": "VASP 6.6.1", "run_in": "LAK", "as_run": ["VASP strained the relaxed crystal, in LAK."], "in_general": "The cell is strained slightly along each independent direction, its atoms are relaxed, and the elastic constants are read from the stresses, in the ground state's own method and magnetic order. The moduli are Hill's means for a dense polycrystal at 0 K. They say how a perfect crystal gives at first, and nothing of when it yields or breaks. Our DFT code, VASP or ABINIT gives the forces and stresses, and our own scripts fit the constants to them. Outside our DFT code they also relax the atoms, and they correct VASP's stress for its cutoff."}, "notes": ["VASP strained the relaxed crystal, in LAK."], "caution": "Some of these results are doubtful; see the notes after them.", "structure": {"cell": {"a": 4.101}, "sites": [["Y", "1a", 0, 0, 0], ["B", "6f", 0.1991, 0.5, 0.5]], "relaxed_in": "LAK", "starting_structure": "a calculated one from the Materials Project"}, "values": {"bulk_modulus_in_GPa": 179, "shear_modulus_in_GPa": 84, "Young's_modulus_in_GPa": 218}, "notes_on_the_results": {"notes": ["Elastic constants in GPa (atoms relaxed under strains of about 2%): C₁₁ = 480, C₁₂ = 27.8, C₄₄ = 37.1.", "A polycrystal, by Hill's mean: bulk modulus 179 GPa, shear modulus 84.2 GPa, Young's modulus 218 GPa, Poisson's ratio 0.30. The crystal is so anisotropic that the mean is only a rough guide, since Reuss's and Voigt's bounds put the shear modulus between 55.7 and 113 GPa."]}, "run_times": {"this_calculation": ["The learned potential PET-OMat, finite-difference Hessian to precondition DFT's relaxation, 2 runs (7 atoms): 5 s each on 4 vCPUs (AMD EPYC).", "VASP, LAK relaxation in a fixed cell for the elastic constants, 2 runs (7 atoms, 17×17×17 k-mesh, 3 steps): 6.9 to 7.5 min each on 16 vCPUs (Intel Xeon).", "Together these used 3.9 vCPU-hours."]}}